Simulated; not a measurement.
{"formula": "MgSe", "space_group": "Fm-3m", "property": "point defect", "of": {"defect": "Tb on Mg's site"}, "method": {"name": "HSE06 supercell at one k-point, with the atoms held where r²SCAN left them after a search in PBEsol, and corrected for its size, with the 4f electrons of Tb held in the core, as many as Tb³⁺ has", "program": "VASP 6.6.1, with our DFT code for the band gap and the permittivities, and pydefect 0.10.1 for the correction", "known_error": "This sort of defect wasn't checked systematically, but donors' levels deeper than 0.1 eV were 0.3 eV from measured ones on average, and anion vacancies' 0.5 eV; any level at which the 4f shell of Tb gains or loses an electron is missing, and so is any charge that needs one."}, "notes": ["Charges from +1 to −1 were calculated, in a supercell of 54 atoms whose images lie 11.6 Å apart. There, at one mean-value k-point, away from Γ, VASP relaxed seven defect structures with PBEsol, and then, with r²SCAN, the best at each charge that the defect held. A relaxation stops, often at its first step in the second functional, once it is predicted to gain under 4 meV more in the first or 8 meV in the second, and that gain is counted. One that runs out of steps may have up to 50 meV left. The size correction (after Kumagai and Oba) uses a static permittivity of 17.2.", "Only the nearest neighbours are listed, so longer bonds may be left out.", "The remaining notes are on the crystal's structure and ground state.", "A real form can lie above another if it is made at high pressure or temperature. DFT can also misrank two forms, as r²SCAN puts rutile above anatase, and hcp Co above bcc.", "The gap in r²SCAN is typically 20 to 30% too narrow, by our tests."], "caution": "Some of these results are doubtful; see the notes after them.", "values": {"host_band_gap_eV": 2.66, "stable_charges": [1, 0], "further_charges_may_be_stable": true, "transition_levels": [{"charges": "+1/0", "above_valence_band_eV": 2.64, "below_conduction_band_eV": 0.01, "kind": "shallow donor"}]}, "structure": {"cell": {"a": 5.473}, "sites": [["Mg", "4a", 0, 0, 0], ["Se", "4b", 0.5, 0.5, 0.5]], "relaxed_in": "r²SCAN", "starting_structure": "a measured one from the Crystallography Open Database"}, "ground_state": {"method": "r²SCAN", "program": "our DFT code", "energy_above_hull_meV_per_atom": 11, "magnetic_order": "none"}, "notes_on_the_results": {"notes": ["VASP then ran HSE06 on two of the defect's structures and on the perfect cell, with the atoms held. Those are the states that were stable in r²SCAN or might become so, and the hybrid hasn't tested any other charge. The valence-band top is the perfect cell's highest level, moved by r²SCAN's step from its k-point to the true top, and the gap of 2.7 eV is HSE06's by our DFT code.", "As the Fermi level rises through the gap, the defect's charge goes from +1 to 0. (+1/0) is shallow: no deeper state of its electron was found, and a hydrogen-like model with a calculated band mass of 0.3 free-electron masses binds it by roughly 0.014 eV. No negative state was found to be stable in the gap.", "Counting from the valence-band top, the study from r²SCAN's energies, in the same gap, has (+1/0) shallow, about 0.014 eV from the conduction-band bottom by a hydrogen-like model.", "At a charge of +1, it has 6 Se at 2.81 Å, where Mg had 6 Se at 2.74 Å.", "In HSE06 some of the charge is in a band at a charge of 0, so that state is left out.", "The 4f electrons of Tb are held in the core, so any band edge, level or trapping that they would bring is left out. At a charge of −1 the extra electrons spread widely from each of the search's usual starting structures that settled in PBEsol, whose conduction band lies too low. So three distorted starting structures were relaxed again at a k-point where that band lies 0.22 eV higher. None gave a settled structure with those electrons localised in the gap. A DX centre isn't ruled out.", "These further numbers aren't settled. A state at a charge of 0 isn't counted, since some of the charge is in a band. If it is counted, then by HSE06's own states, at +1 and 0, (+1/0) lies 0.49 eV inside the conduction band. The energy of so spread an electron depends on the cell. At its one k-point, the perfect crystal's lowest empty level lies 0.73 eV above the conduction-band bottom, and the electron gains up to 0.12 eV by exchange with itself.", "A shallow level's depth isn't the hybrid's own, since the model takes its mass and permittivity from the study in r²SCAN. HSE06 often makes so wide a gap too narrow, by a few tenths of an eV or, in the widest, by over 2 eV, so levels may lie further from one edge or both than is given, and one just inside the true gap may be missed.", "The remaining notes are on the crystal's structure and ground state.", "The crystal lies 11 meV per atom above another structure of this formula, one from the Materials Project in space group P6_3mc."]}, "run_times": {"this_property": ["Our DFT code, r²SCAN single point (2 atoms, 6×6×6 k-mesh): 4 s on 4 vCPUs (AMD EPYC).", "Our DFT code, HSE06 single point with band energies (2 atoms, 6×6×6 k-mesh, bands at 1 k-point): 6 s on 16 vCPUs (AMD EPYC).", "Our DFT code, r²SCAN single point with band energies (2 atoms, 432 k-points, bands at 4 k-points): 6 s on 4 vCPUs (AMD EPYC).", "Our DFT code, r²SCAN DFPT Γ-point phonons, permittivity and Born charges with their ground state (2 atoms, 6×6×6 k-mesh, further k-points of its own for the field's response): 9 s on 4 vCPUs (Intel Xeon).", "pydefect, finite-size charge corrections, 8 runs: 2 to 3 s each on 4 vCPUs (AMD EPYC), summing to 23 s.", "Its runs, timed or not, include those on the perfect crystal, and the semilocal search for the defect's structures."]}}